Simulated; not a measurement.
{"formula": "Na2MnTiF8", "space_group": "Cmmm", "property": "orbital make-up of the electronic states", "method": {"name": "r²SCAN+U (U = 1.7 eV on Mn and 1.4 eV on Ti), with Löwdin's projections of the states", "program": "our DFT code", "known_error": "In our tests on eleven compounds of Cr to Ni, VASP's U, which acts on other orbitals than our DFT code's, gave the d states 1 to 9 points more of the valence edge, in one made the lowest empty state another band's, and moved the d states' centre up by up to 0.4 eV and the anion's p down by up to 0.6 in the five where those were compared, while another choice of orbitals often changes a share by 10 to 60% of itself."}, "notes": ["Our DFT code projects the states on free atoms' orbitals, made orthogonal by Löwdin's method, and our own script averages over energy, so counts and shares are approximate.", "A shell's centre is the mean energy of the middle 80% of its filled states, over all its element's atoms, and its marks are the means around their 10% and 90% points. Its count includes its share of the bonds, so a formally empty shell has one too.", "What a shell has below the lowest energy that is counted, as in the 2s bands of N, O and F, is left out, so its count can be short.", "Energies are from the valence-band top, and states are counted down to −12 eV. A shell may have gaps between its marks, so its centre is a mean and needn't be a level. Weight in a distant band can pull a mark far out, and the centre too.", "The U lowers the filled states of the shell that it acts on and raises the empty ones, so these figures depend on its size.", "The shares of the highest filled and the lowest empty state are means over any states that are degenerate with them. Those within 0.3 eV can differ, since a flatter band nearby can outweigh that state.", "The rest of the states lies in shells that aren't named, such as most elements' outer s, or in no orbital, as between the atoms. Most metals' empty p shells aren't projected on, so their neighbours' counts and shares take in part of that weight.", "The remaining notes are on the crystal's structure and ground state.", "In our tests on five chlorides and bromides, the gap in r²SCAN with a U was up to 1.5 eV too narrow. We have tested no fluoride, whose gap may be several eV too narrow.", "r²SCAN+U can choose the wrong magnetic order, or give one to a crystal that really has none."], "caution": "The crystal's structure or ground state is in some doubt; see the notes after the results.", "structure": {"cell": {"a": 6.836, "b": 7.137, "c": 6.644}, "sites": [["Na", "4k", 0, 0, 0.2464], ["Mn", "2b", 0.5, 0, 0], ["Ti", "2c", 0.5, 0, 0.5], ["F", "4g", 0.2164, 0, 0], ["F", "4h", 0.2277, 0, 0.5], ["F", "8n", 0, 0.3216, 0.2896]], "relaxed_in": "r²SCAN+U (U = 1.7 eV on Mn and 1.4 eV on Ti)", "starting_structure": "a calculated one from the Alexandria database"}, "values": {"filled_shells": {"Mn 3d": {"electrons_per_atom": 5.1, "centre_eV": -2.44, "lower_mark_eV": -5.1, "upper_mark_eV": -0.7}, "Ti 3d": {"electrons_per_atom": 1.7, "centre_eV": -6.18, "lower_mark_eV": -6.6, "upper_mark_eV": -5.2}, "F 2p": {"electrons_per_atom": 5.6, "centre_eV": -4.66, "lower_mark_eV": -6.3, "upper_mark_eV": -3.2}}, "shares_within_0.3_eV_of_the_valence_band_top_percent": {"Mn 3d": 61, "F 2p": 29, "Ti 3d": 3, "the rest": 7}, "shares_within_0.3_eV_of_the_conduction_band_bottom_percent": {"Ti 3d": 82, "F 2p": 14, "the rest": 3}, "shares_of_the_highest_filled_state_percent": {"Mn 3d": 60, "F 2p": 34, "the rest": 6}, "shares_of_the_lowest_empty_state_percent": {"Ti 3d": 84, "F 2p": 13, "the rest": 3}, "other_spins_edge_below_the_valence_band_top_eV": 2.9, "other_spins_edge_above_the_conduction_band_bottom_eV": 0.1, "top_and_bottom_have_opposite_spins": false}, "ground_state": {"method": "r²SCAN+U", "program": "our DFT code", "energy_above_hull_meV_per_atom": 54, "magnetic_order": "ferromagnetic", "kind_of_order_is_decided_in_this_method": false}, "notes_on_the_results": {"notes": ["The remaining notes are on the crystal's structure and ground state.", "The magnetic order is undecided, since the lowest states are too close to rank with confidence.", "The gap depends on the order: in r²SCAN+U and on the same k-points, another state, with opposed spins and no net moment, has a gap that is 0.18 eV wider."]}, "run_times": {"this_property": ["Our DFT code, r²SCAN+U single point with density of states (12 atoms, 100 k-points, 1,089-point k-mesh for the density of states, spin-polarised): 93 s on 16 vCPUs (Intel Xeon)."]}}